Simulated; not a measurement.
{"formula": "FePt9Sn2", "space_group": "P4/mmm", "property": "magnetocrystalline anisotropy and orbital moments", "method": {"name": "r²SCAN with spin–orbit coupling, in the projected form, by second variation, summed by tetrahedra", "program": "dft", "known_error": "On 20 ferromagnetic metals in our tests, given their measured structures and orders, it had the measured easy direction for 16 and the anisotropy constant within a factor of two for 10, but another order can reverse its sign. r²SCAN has no unique form for spins that can tilt. On 60 random magnets with small cells, in the DFT code but with smearing, older PAW data and coarser k-meshes, the spin–orbit part in its multicollinear form, which we trust less, differed from the projected form's by a median of 21%, and had the other sign for 6. In the projected form, second variation came within 10% of self-consistent runs for 56 of the 58 of those that had both."}, "notes": ["These values belong to the calculated collinear order, which may well not be the real one, and another order would have others.", "In the calculated order, spins are opposed in half of the Fe–Fe pairs at 3.98 Å and in all at 5.62 Å. The real crystal's pattern can be another.", "The anisotropy is for 0 K, and includes the dipolar energy. We haven't tested the orbital moments against measurements.", "An element's sites are numbered as they come in the structure.", "The remaining notes are on the crystal's structure and ground state.", "r²SCAN puts the magnetic metals Cr, Fe and Co too low in energy beside many of their compounds, so one that has been made can seem unstable, most of all where that element is among its competing phases.", "r²SCAN can give a metal moments that are too large, or that the real one lacks, and can choose the wrong order."], "caution": "Some of these results are doubtful; see the notes after them.", "structure": {"cell": {"a": 3.976, "c": 11.969}, "sites": [["Fe", "1a", 0, 0, 0], ["Pt", "1c", 0.5, 0.5, 0], ["Pt", "2e", 0, 0.5, 0.5], ["Pt", "2h", 0.5, 0.5, 0.3301], ["Pt", "4i", 0, 0.5, 0.1573], ["Sn", "2g", 0, 0, 0.3275]], "relaxed_in": "r²SCAN", "starting_structure": "a calculated one from the Alexandria database"}, "values": {"anisotropy_constant_MJ_per_m3": 0.24, "anisotropy_energy_meV_per_magnetic_atom": 0.29, "easy_axis": "a", "hard_axis": "c", "direction_is_clear_of_the_k_point_error": true, "orbital_moments_μB": {"spins along a": {"Fe": 0.048, "Pt4": 0.025}, "spins along b": {"Fe": 0.052, "Pt4": 0.038}}}, "ground_state": {"method": "r²SCAN", "program": "dft", "energy_above_hull_meV_per_atom": 7, "magnetic_order": "antiferromagnetic"}, "notes_on_the_results": {"notes": ["Spin–orbit coupling is added to the collinear state by second variation. In r²SCAN the spin moments within atomic spheres are Fe ±3.69; Pt4 ±0.09 and 0.00 μB.", "The easiest direction is a. Spins along b cost 0.287 meV per magnetic atom more, and along c, the hardest, 0.785. The barrier between the first two is K = 0.243 MJ/m³, to within about 0.083 from the k-points and how they are summed. The order has less symmetry than the crystal, and this is for the domain whose spins are reversed by the shortest step along b and kept by that along a.", "In meV per magnetic atom, the energy along b less that along a is made of +0.025 from spin–orbit coupling in second variation with smearing, +0.195 from removing the smearing and +0.067 from the dipolar fields between the atoms (without a sample's shape). Half the change in each element's spin–orbit energy is Fe −0.031, Pt +0.657, Sn −0.050. That splits what two elements cause together equally between them, and would add up to the first part if second order were exact. Here the shares add up to +0.575, which is far from it, so they are at best a rough guide to which element causes the anisotropy.", "Orbital moments are means over a site's atoms, projected on orthogonalised (Löwdin) atomic orbitals, in second variation, and positive where parallel to the atom's spin.", "The elements' parts add up to far more than the first part, as second order isn't enough, so second variation may be far off a self-consistent result.", "The dipolar part is summed over the spin density of the run without spin–orbit coupling. It leaves out each atom's field on itself, taking an atom to be all the points that lie nearest to it.", "In its projected form, r²SCAN sees the spin density only along the direction that is being tested, so a tilt of the spins away from that direction has no exchange field.", "By the DFT code's own check, second variation's spin–orbit part may be off even in sign, through terms of higher order in the coupling or too coarse a k-mesh.", "The finest k-mesh has 1,440 points. The directions' energies are summed on it by tetrahedra, which have no smearing but converge more slowly with the k-mesh. The density, the spin and orbital moments and the elements' shares have a Gaussian smearing of 0.1 eV. The PAW data and the cutoff, of 627 eV, are the defaults of the DFT code."]}, "run_times": {"this_property": ["r²SCAN single point (24 atoms, 180 k-points, spin-polarised): 52 s on 16 vCPUs (Intel Xeon).", "NumPy and SciPy, dipolar sum over the spin density: 12 s on 16 vCPUs (Intel Xeon).", "r²SCAN single point with force-theorem magnetic anisotropy, continued from the converged state (24 atoms, 180 k-points, 1,440-point k-mesh for the non-self-consistent bands, spin-polarised): 8.9 min on 16 vCPUs (Intel Xeon).", "Together these used 2.7 vCPU-hours."]}}